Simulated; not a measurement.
{"formula": "RbGaS2", "space_group": "C2/c", "property": "dielectric response", "method": {"name": "r²SCAN perturbation theory for the field, and r²SCAN+rVV10 finite displacements for the vibrations, at 0 K", "program": "dft", "known_error": "In our tests against measurements, in r²SCAN, electronic permittivities of main-group and closed-shell compounds were typically 4% too high (65 crystals), and static ones under 20 were 4% off (85, mostly measured at room temperature)."}, "notes": ["The indices and the reflectance, at normal incidence, hold well below the gap and above the vibrations, and the polarisability is by Clausius and Mossotti's relation. A single permittivity is a mean over directions, and the single index and the reflectance follow from the mean electronic permittivity. The principal indices are listed lowest first, and the birefringence is their spread.", "Tensors have x along a and y in the plane of a and b, and a Born tensor is that of the atom at its site's listed position, with a row for each direction of the field. An element's sites are numbered in the structure's order.", "The listed frequencies are harmonic, at Γ and transverse, with each degenerate set given once. Stability away from Γ wasn't calculated.", "The remaining notes are on the crystal's structure and ground state.", "The gap in r²SCAN+rVV10 is typically 20 to 30% too narrow, by our tests."], "caution": "The crystal's structure or ground state is in some doubt; see the notes after the results.", "structure": {"cell": {"a": 10.458, "b": 10.457, "c": 15.39, "beta": 99.79}, "sites": [["Rb", "8f", 0.0366, 0.1872, 0.394], ["Rb", "8f", 0.2142, 0.4381, 0.106], ["Ga", "8f", 0.1029, 0.1891, 0.6673], ["Ga", "8f", 0.1441, 0.436, 0.833], ["S", "4e", 0, 0.4325, 0.25], ["S", "4e", 0, 0.9425, 0.25], ["S", "8f", 0.0433, 0.3126, 0.9248], ["S", "8f", 0.2072, 0.0628, 0.5785], ["S", "8f", 0.2449, 0.1876, 0.2496]], "relaxed_in": "r²SCAN+rVV10", "starting_structure": "a measured one from the Crystallography Open Database"}, "values": {"static_permittivity": 8.06, "electronic_permittivity": 4.02, "ionic_permittivity": 4.04, "refractive_index": 2.01, "principal_refractive_indices": [1.946, 2.034, 2.034], "birefringence": 0.088, "reflectance_below_the_gap": 0.112, "electronic_polarisability_Å3_per_formula_unit": 12.4, "static_permittivity_tensor": [[9.03, 0, -0.01], [0, 9.03, 0], [-0.01, 0, 6.11]], "electronic_permittivity_tensor": [[4.14, 0, 0], [0, 4.14, 0], [0, 0, 3.79]], "born_charges_e": [{"site": "Rb1", "mean": 1.32, "tensor": [[1.26, 0.06, 0], [0.06, 1.26, 0], [0, 0, 1.45]]}, {"site": "Rb2", "mean": 1.24, "tensor": [[1.14, -0.19, 0], [-0.19, 1.14, 0], [0, 0, 1.43]]}, {"site": "Ga1", "mean": 2.35, "tensor": [[2.57, -0.3, -0.3], [-0.3, 2.57, 0.3], [0.07, -0.07, 1.91]]}, {"site": "Ga2", "mean": 2.35, "tensor": [[2.58, 0.3, 0.3], [0.3, 2.58, 0.3], [-0.07, -0.07, 1.91]]}, {"site": "S1", "mean": -1.72, "tensor": [[-1.82, 0, -0.65], [0, -1.78, 0], [-0.34, 0, -1.57]]}, {"site": "S2", "mean": -1.72, "tensor": [[-1.82, 0, 0.65], [0, -1.78, 0], [0.33, 0, -1.57]]}, {"site": "S3", "mean": -1.82, "tensor": [[-1.84, -0.69, 0], [-0.69, -1.84, 0], [0.01, 0, -1.79]]}, {"site": "S4", "mean": -1.99, "tensor": [[-2.1, 0.91, 0], [0.91, -2.1, 0], [0, 0.01, -1.76]]}, {"site": "S5", "mean": -1.72, "tensor": [[-1.78, 0, 0], [0, -1.82, -0.65], [0, -0.33, -1.57]]}], "infrared_active_frequencies_cm-1": [51, 51, 54, 54, 65, 65, 77, 80, 85, 86, 94, 96, 97, 97, 105, 107, 108, 117, 128, 133, 133, 136, 136, 146, 155, 190, 194, 194, 210, 307, 307, 309, 309, 320, 328, 328, 331, 343, 346, 346, 347, 366, 368, 368, 377], "permittivity_that_each_adds": [0.07, 0.07, 0.51, 0.51, 0.15, 0.15, 0.06, 0.07, 0.06, 0.03, 0.0, 0.02, 0.05, 0.03, 0.36, 0.01, 0.01, 0.0, 0.0, 0.12, 0.12, 0.06, 0.06, 0.0, 0.06, 0.0, 0.07, 0.06, 0.09, 0.3, 0.3, 0.09, 0.08, 0.14, 0.04, 0.04, 0.0, 0.0, 0.01, 0.01, 0.0, 0.0, 0.05, 0.05, 0.11], "other_optical_frequencies_cm-1": [37, 37, 52, 52, 59, 59, 64, 64, 72, 75, 77, 79, 80, 83, 85, 94, 97, 97, 107, 108, 117, 134, 134, 137, 137, 138, 146, 156, 190, 194, 194, 217, 308, 309, 309, 309, 328, 328, 329, 330, 343, 346, 346, 347, 360, 368, 368, 395], "highest_polar_longitudinal_frequency_cm-1": 398}, "ground_state": {"method": "r²SCAN+rVV10", "program": "dft", "energy_above_hull_meV_per_atom": 0, "magnetic_order": "none"}, "notes_on_the_results": {"notes": ["Of the 4.04 that the ions add to the mean permittivity, 0.51 comes from the vibration at 54 cm⁻¹ (kinetic energy 69% Rb and 22% S), 0.51 from that at 54 cm⁻¹ (70% Rb and 22% S) and 0.36 from that at 105 cm⁻¹ (56% Rb, 27% Ga and 17% S). The polar vibrations' mean frequency, weighted by what each adds and taken over inverse squares, is 84 cm⁻¹.", "The lowest optical vibration's kinetic energy is 37% Rb, 33% Ga and 30% S, and the highest one's 74% S and 26% Ga.", "The structure's symmetry forbids piezoelectricity.", "The remaining notes are on the crystal's structure and ground state.", "Learned potentials relaxed some other structures of this formula and put them higher, and DFT didn't calculate them, so one may still be lower."]}, "run_times": {"this_property": ["r²SCAN+rVV10 finite-difference Γ-point phonons with their ground state (32 atoms, 16 k-points): 12 min on 16 vCPUs (Intel Xeon).", "r²SCAN DFPT permittivity and Born charges with their ground state (32 atoms, 16 k-points, further k-points of its own for the field's response): 64 s on 16 vCPUs (Intel Xeon).", "Together these used 3.6 vCPU-hours."]}}